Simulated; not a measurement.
{"property": "capture of carriers at a defect's level", "host": "silicon", "formula": "Si", "space_group": "Fd-3m", "defect": "an interstitial Au", "symbol": "Au_i", "level": "(0/-1)", "method": "Every value is calculated by DFT, and not measured, in our plane-wave PAW DFT code. Each is under its method's name: the screened hybrid HSE06; DD-r²SCAN, which is r²SCAN with a share of 1/ε∞ = 0.089 of unscreened exact exchange; the middle-range hybrid HISS; or plain r²SCAN, whose gap is too narrow. The cell has 216 sites, on r²SCAN's lattice, with a shifted 2×2×2 k-mesh and smooth cutoffs centred on 330 eV (HSE06 and HISS) and 420 eV (DD-r²SCAN and r²SCAN). Each charge's start came from a search of many sites, shapes and spins in r²SCAN and HSE06. HSE06 relaxed those starts. To find two states that a downhill path joins, one charge's structure is then given the other charge and relaxed. Each method relaxed both states at those spins, and followed each along the line through the minima, with closed shells kept unpolarised. Lower electronic states were searched for at both minima's structures, and not at the other points. The points take a looser SCF tolerance than the default, which moved a test's energy by under 0.2 meV. Where the carrier leaves its orbital on the defect, the difference of the two curves is extended as a straight line. Levels have Kumagai and Oba's correction (Phys. Rev. B 89, 195205), and count from that method's own band edges. Cross-sections follow Alkauskas, Yan and Van de Walle (Phys. Rev. B 90, 075202), on each method's anharmonic curves. All take HSE06's electron–phonon coupling with the bands within 26 meV of the edge, uncorrected for the cell's charge, and a point charge's Sommerfeld factor at HSE06's harmonic mean mass. That analysis is by our own code. There is no spin–orbit coupling, dispersion term, vibrational entropy or narrowing of the gap by vibrations.", "lab_check": {"result": "This kind missed most of the marks that were set before it was compared with measurements. Only its levels passed. The figures are HSE06's, mostly for Si, Ge and GaN, and no gate oxide or silicon nitride was checked.", "levels": "Passed in HSE06 and DD-r²SCAN, and missed in the other two. 55 of 57 were found, and missed by 0.13 eV on average (10% of the gap), and by up to 0.67. DD-r²SCAN's missed by 0.13, HISS's by 0.18 and r²SCAN's by 0.28. Differences within a host missed by 0.14 eV, which is 90% of their mean size, though those over 0.2 eV had the right sign in 93% of pairs. The only three in oxides (Ga₂O₃ and ZnO) were all about 0.4 eV too shallow (34 to 71% of their depth). HSE06's gaps of GaN and AlN are 8% too narrow, and the other hybrids' 5 to 16% too wide. Oxides' gaps may be further off.", "relaxation_energies": "Missed. 20 were too large by 0.17 eV on average (53% of the measured mean), as an offset and not a factor, and the other hybrids' were larger still. In GaN about 0.07 eV of that comes from how the measured ones are defined. Changes within a host were good to 28%, and those over 0.1 eV had the right sign in 96% of pairs. Ten phonon energies were 37% too low, largely as they leave out the ions beyond the cell.", "light": "Missed. All 16 energies were too low, by 0.45 eV on average (17%; DD-r²SCAN's missed by 12% and HISS's by 11%) and by up to 1.3 in ZnO, though changes over 0.2 eV within a host all had the right sign. Ten widths in GaN were within 11% on average, but their order was unreliable.", "cross_sections": "Missed badly. 30 of 44 got a value. The 16 that release under three times their relaxation energy were off by a median factor of 10, and by up to 10⁵. The other 14 were off by a median factor of about 6,000, and by up to 10¹⁰ or more, nearly all too low, as were all 7 at attractive centres.", "barriers": "Missed. The cross-sections' own had a value for only 11, which missed by 0.02 eV on average, or as much as their size. Of the 16 classical barriers on the curves, 8 were under 0.1 eV, and the rest were 0.12 to 2.3 eV. So a high barrier or a small cross-section here doesn't show that the real capture is slow."}, "known_error": "A random sample, of 69 levels of 25 defects, was repeated in HSE06 in a cell about twice as large, at one k-point. In gaps over 2 eV the levels moved by 0.3% of the gap on average, the relaxation energies by 1.5% of their mean and the barriers by 5% of theirs. In narrower gaps those were 1.3%, 7% and 27%, the last mostly in a few cases. Cross-sections typically moved under twofold, but at worst by over 10⁵ (in Ge). By the later, fuller set of those repeats, about one in nine distances between the minima, and one in seven Huang–Rhys factors, moved by 10% or more. Searching 26 crossings in all coordinates changed their barriers by about 20% of their mean, and lowered 5 by over 0.1 eV. In a small cell, VASP's HSE06 repeated 172 sums of the two relaxation energies to 0.3% of their mean in the wider gaps, and to 0.5% in the narrower. In one more it ended in another electronic state, and was 55% higher. A barrier that rests on an extended curve is rough. Searching 47 defects again, with three times the random moves, found a state that was over 0.1 eV lower at 5 of their 154 stable charges (3%), all in oxides.", "definitions": "Q is the mass-weighted distance along the straight line from the higher charge's minimum (x = 0) to the lower's (x = 1). A charge's relaxation energy is its energy at the other's structure above its own minimum. Its phonon energy is from the cell's curvature along Q about that minimum, and its Huang–Rhys factor counts the phonons in its relaxation. A barrier on the curves is the least classical energy at which the two states meet, with the carrier at its band's edge. Tunnelling or a crossing off the line can make a real activation energy far lower, and a repulsive centre's field adds to it. Marcus's is (released − λ)²/4λ, for the mean relaxation energy λ, where the two are within twofold. A capture is inverted if it releases more than the final charge's relaxation energy. Light's energies are vertical ones, between the level and that band's edge. They're given where they lie in the gap and both charges keep the carrier on the defect, and don't show that it glows. A width is at half height, for a Gaussian. It takes one vibration along the line for all those in the cell, and so is narrower than they would give wherever soft and stiff ones both take part. A cross-section is for direct capture by many phonons alone, into one final structure, and is the coefficient over √(3kT/m), with the density-of-states mass. It leaves out capture through excited or hydrogen-like states, other vibrations, Auger capture and light, so a real one can be far larger. The carrier is taken to be in its band, though many oxides trap holes by themselves. A host's atom between the sites, with an empty site beside it, has sometimes just swung aside by about 1 Å, with its bonds whole. A small v is a vacancy.", "notes_with_values_in_HSE06_unless_they_name_another_method": ["Some of these results are doubtful; see the notes after them."], "band_gap_eV": {"HSE06": 1.14, "DD-r²SCAN": 1.15, "HISS": 1.42, "r²SCAN": 0.77}, "level_above_valence_band_eV": {"HSE06": 1.14, "DD-r²SCAN": 1.07, "HISS": 1.42, "r²SCAN": 0.78}, "distance_between_the_minima_u½Å": {"HSE06": 0.24, "DD-r²SCAN": 0.24, "HISS": 0.23, "r²SCAN": 0.23}, "longest_move_of_an_atom_Å": {"HSE06": 0.01, "DD-r²SCAN": 0.01, "HISS": 0.01, "r²SCAN": 0.01}, "states": [{"charge": 0, "net_spin_μB": 1, "structure_in_HSE06": "One Au lies between the sites, with 10 Si at 2.50 to 2.78 Å.", "relaxation_energy_eV": {"HSE06": 0.01, "DD-r²SCAN": 0.01, "HISS": 0.01, "r²SCAN": 0.01}, "phonon_energy_meV": {"HSE06": 34, "DD-r²SCAN": 34, "HISS": 36, "r²SCAN": 33}, "Huang_Rhys_factor": {"HSE06": 0.23, "DD-r²SCAN": 0.23, "HISS": 0.22, "r²SCAN": 0.2}}, {"charge": -1, "net_spin_μB": 0, "structure_in_HSE06": "One Au lies between the sites, with 10 Si at 2.50 to 2.77 Å.", "relaxation_energy_eV": {"HSE06": 0.01, "DD-r²SCAN": 0.01, "HISS": 0.01, "r²SCAN": 0.01}, "phonon_energy_meV": {"HSE06": 33, "DD-r²SCAN": 33, "HISS": 35, "r²SCAN": 33}, "Huang_Rhys_factor": {"HSE06": 0.22, "DD-r²SCAN": 0.23, "HISS": 0.22, "r²SCAN": 0.2}}], "electron_capture": {"reaction": "Au_i(0) + e⁻ → Au_i(-1)", "centre": "neutral", "energy_released_eV": {"HSE06": 0.0, "DD-r²SCAN": 0.08, "HISS": 0.0, "r²SCAN": -0.01}, "barrier_on_the_curves_eV": {"HSE06": 0.0, "DD-r²SCAN": 0.18, "HISS": 0.0, "r²SCAN": 0.01}, "Marcus's_barrier_eV": {"HSE06": 0.0, "DD-r²SCAN": 0.15, "HISS": 0.0, "r²SCAN": 0.01}, "emitted_light_eV": {"DD-r²SCAN": 0.07}, "its_width_at_0_K_eV": {"DD-r²SCAN": 0.04}, "absorbed_light_that_frees_the_carrier_eV": {"DD-r²SCAN": 0.08}, "no_cross_section": "No usable electron–phonon coupling was obtained."}, "hole_capture": {"reaction": "Au_i(-1) + h⁺ → Au_i(0)", "centre": "attractive", "energy_released_eV": {"HSE06": 1.14, "DD-r²SCAN": 1.07, "HISS": 1.42, "r²SCAN": 0.78}, "barrier_on_the_curves_eV": {"HSE06": "over 2.5", "DD-r²SCAN": "over 2.5", "HISS": "over 2.5", "r²SCAN": "over 2.5"}, "Marcus's_barrier_eV": {"HSE06": "over 2.5", "DD-r²SCAN": "over 2.5", "HISS": "over 2.5", "r²SCAN": "over 2.5"}, "emitted_light_eV": {"HSE06": 1.13, "DD-r²SCAN": 1.06, "HISS": 1.41, "r²SCAN": 0.77}, "its_width_at_0_K_eV": {"HSE06": 0.04, "DD-r²SCAN": 0.04, "HISS": 0.04, "r²SCAN": 0.04}, "absorbed_light_that_frees_the_carrier_eV": {"DD-r²SCAN": 1.08}, "doubts_on_the_cross_section": "In HSE06 the capture releases over three times its relaxation energy, where one vibration gives far too little, and other routes usually take over. The coupling along the line is very weak, as it is where symmetry forbids it, so other vibrations, or a band just past the edge, may carry the capture. An attractive centre often captures much faster through its hydrogen-like states.", "direct_multiphonon_cross_section_at_300_K_cm²": {"HSE06": "under 1e-24", "DD-r²SCAN": "under 1e-24", "HISS": "under 1e-24", "r²SCAN": "under 1e-24"}, "in_HSE06": {"coupling_eV_per_u½Å": 0.0004, "coupling_taken_at": "Au_i(0)", "Sommerfeld_factor_at_300_K": 6.9}}, "agreement_between_methods": {"the_level_lies": {"in the gap's upper half": "HSE06, DD-r²SCAN and HISS", "outside the gap": "r²SCAN"}, "the_lower_barrier_on_the_curves_is": {"the electron's": "HSE06, DD-r²SCAN, HISS and r²SCAN"}, "the_electron's_capture_is": {"not inverted": "HSE06, HISS and r²SCAN", "inverted": "DD-r²SCAN"}, "the_hole's_capture_is": {"inverted": "HSE06, DD-r²SCAN, HISS and r²SCAN"}, "range_of_λ_among_the_hybrids_as_percent_of_its_mean": 5}, "atoms_in_HSE06": {"orbital_that_takes_the_carrier": "By Löwdin's projections at x = 0.5 and one k-point, which can make like atoms differ, it has 17% on Au1 (mostly s), and 19% on the half of the atoms that is furthest from the defect.", "bonds_and_near_distances_that_change_most_Å_from_0_to_-1": ["Si8–Au1 2.775 → 2.768", "Si10–Au1 2.777 → 2.770", "Si9–Au1 2.776 → 2.768", "Si6–Au1 2.774 → 2.767", "Si7–Au1 2.775 → 2.768", "Si5–Au1 2.773 → 2.766"], "columns": "atom | place at x = 0, in Å from the defect's middle | move to x = 1, in Å | moments at x = 0 and 1, in μB", "nearest_atoms": ["Au1 | 0.00 0.00 0.00 | 0.00 0.00 0.00 | 0.12 0.00", "Si1 | 1.44 -1.44 1.44 | 0.00 0.00 0.00 | 0.03 0.00", "Si2 | -1.44 1.44 1.44 | 0.00 0.00 0.00 | 0.03 0.00", "Si3 | -1.44 -1.44 -1.45 | 0.00 0.00 0.00 | 0.03 0.00", "Si4 | 1.44 1.44 -1.45 | 0.00 0.00 0.00 | 0.03 0.00", "Si5 | 0.00 0.00 2.77 | 0.00 0.00 -0.01 | 0.02 0.00", "Si6 | 0.00 -2.77 0.00 | 0.00 0.01 0.00 | 0.02 0.00", "Si7 | -2.77 0.00 0.00 | 0.01 0.00 0.00 | 0.02 0.00", "Si8 | 2.77 0.00 0.00 | -0.01 0.00 0.00 | 0.02 0.00", "Si9 | 0.00 2.78 0.00 | 0.00 -0.01 0.00 | 0.02 0.00", "Si10 | 0.00 0.00 -2.78 | 0.00 0.00 0.01 | 0.02 0.00", "Si11 | 1.37 -4.10 -1.37 | -0.01 0.00 0.01 | 0.01 0.00", "Si12 | 2.72 2.72 2.72 | -0.01 0.00 0.00 | 0.00 0.00", "Si13 | 2.72 -2.72 -2.73 | 0.00 0.00 0.00 | 0.00 0.00"]}, "curves_in_HSE06": {"columns": "x | Q in u½Å | the cell's energy in eV above its own minimum, of Au_i(0) | of Au_i(-1). Brackets mark a point that the curve leaves out, as one charge's electrons are changing their state there or before it, and a dash one that wasn't obtained.", "points": ["-18.55 | -4.38 | 2.599 | (2.800)", "-13.60 | -3.21 | 1.399 | 1.566", "-8.89 | -2.10 | 0.599 | 0.722", "-4.29 | -1.01 | 0.140 | 0.207", "0.00 | 0.00 | 0.000 | 0.007", "0.50 | 0.12 | 0.002 | 0.002", "1.00 | 0.24 | 0.008 | 0.000", "5.34 | 1.26 | 0.217 | 0.140", "9.98 | 2.35 | 0.759 | 0.601", "14.70 | 3.47 | 1.648 | 1.401", "19.64 | 4.63 | 2.946 | 2.601"]}, "host_crystal": {"primitive_cell_Å": ["0.0000 2.7221 -2.7221", "-2.7221 -2.7221 0.0000", "0.0000 2.7221 2.7221"], "supercell_matrix": [[-3, -6, -3], [-3, 0, 3], [-3, 0, -3]], "nearest_image_Å": 16.3, "means_over_directions_in_HSE06": {"optical_permittivity": 11.22, "static_permittivity": 11.2}, "masses_of_one_band_and_valley_in_HSE06": {"electron": {"density_of_states": 0.32, "harmonic_mean": 0.26}, "hole": {"density_of_states": 0.57, "harmonic_mean": 0.22}}}, "notes_on_the_results": {"notes_with_values_in_HSE06_unless_they_name_another_method": ["Au_i(0) is never the lowest charge (a negative U), by at least 0.01 eV: +1 and -1 are equal at 0.94 eV from the valence band's edge.", "This Au_i(-1) lies 0.21 eV above the lowest that was found at that charge, and so is metastable. The level between the two charges' lowest states is at 0.93 eV from the valence band's edge.", "In r²SCAN the level lies outside the gap, so one of the two charges would give up its carrier to a band."]}, "run_times": ["HSE06 relaxation and search for lower electronic states in our DFT code, 4 runs (217 atoms): 28 to 55 s each on one H200.", "HSE06 in our DFT code: both charges' relaxations, the points of both curves, and the searches for lower electronic states (217 atoms): 230 s on one H200.", "HSE06 relaxation of the perfect supercell, and band edges in the primitive cell, in our DFT code (216 atoms): 14 s on one H100.", "HSE06 electron–phonon couplings with the band edges in our DFT code (217 atoms): 223 s on one H200.", "DD-r²SCAN in our DFT code: both charges' relaxations, the points of both curves, and the searches for lower electronic states (217 atoms): 462 s on one H200.", "DD-r²SCAN relaxation of the perfect supercell, and band edges in the primitive cell, in our DFT code (216 atoms): 18 s on one H100.", "HISS in our DFT code: both charges' relaxations, the points of both curves, and the searches for lower electronic states (217 atoms): 239 s on one H200.", "HISS relaxation of the perfect supercell, and band edges in the primitive cell, in our DFT code (216 atoms): 37 s on one H200.", "r²SCAN in our DFT code: both charges' relaxations, the points of both curves, and the searches for lower electronic states (217 atoms): 2,147 s on 32 vCPUs (AMD EPYC).", "r²SCAN relaxation of the perfect supercell, and band edges in the primitive cell, in our DFT code (216 atoms): 38 s on 32 vCPUs (AMD EPYC)."]}